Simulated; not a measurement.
{"formula": "RbLaIn2Br6", "space_group": "R3", "property": "effective masses", "method": {"name": "r²SCAN+rVV10 without spin–orbit coupling or phonons, as the bare bands' conductivity masses, averaged over each edge's carriers at 300 K", "program": "The DFT code and BoltzTraP2 26.3.1"}, "notes": ["A carrier's mass is the harmonic mean over directions.", "The distance to the next band is the least at one k-point, among the states within 0.1 eV of the edge.", "A density-of-states mass gives the effective density of states at 300 K, and can lie under the conductivity mass where a band isn't parabolic.", "Spin–orbit coupling on its heavy atoms can change the masses markedly.", "Coordinates of k are in the reciprocal axes of the conventional cell.", "The remaining notes are on the crystal's structure and ground state.", "The gap of a halide in r²SCAN+rVV10 is typically 25 to 35% too narrow, by our tests."], "caution": "Some of these results are doubtful; see the notes after them.", "values": {"electron_mass_mₑ": 35, "electron_masses_by_direction_mₑ": {"in the ab plane": 32, "along c": 45}, "electron_density_of_states_mass_mₑ": 21, "effective_density_of_conduction_states_at_300_K_per_cm3": 2.3e+21, "conduction_bottom_at": "near k = (0.57, −0.4, 0.89)", "distance_to_the_next_conduction_band_eV": 0.05, "hole_mass_mₑ": 3.3, "hole_masses_by_direction_mₑ": {"in the ab plane": 2.3, "along c": 39}, "hole_density_of_states_mass_mₑ": 3.7, "effective_density_of_valence_states_at_300_K_per_cm3": 1.8e+20, "valence_top_at": "Γ", "distance_to_the_next_valence_band_eV": 0.28}, "structure": {"cell": {"a": 8.403, "c": 18.685}, "sites": [["Rb", "3a", 0, 0, 0], ["La", "3a", 0, 0, 0.4704], ["In", "3a", 0, 0, 0.2449], ["In", "3a", 0, 0, 0.765], ["Br", "9b", -0.0029, 0.394, 0.2094], ["Br", "9b", 0.0187, 0.747, 0.3645]], "relaxed_in": "r²SCAN+rVV10", "starting_structure": "a calculated one from the Alexandria database"}, "ground_state": {"method": "r²SCAN+rVV10", "program": "dft", "energy_above_hull_meV_per_atom": 86, "magnetic_order": "none"}, "notes_on_the_results": {"notes": ["With spin–orbit coupling the valence top is at a point near k = (0, 0, 0.25), so the holes' masses may differ from these.", "The remaining notes are on the crystal's structure and ground state.", "The crystal's relaxation moved far from the starting structure."], "on_the_method": {"known_error": "We have no test on bands as narrow as its electrons' and holes', whose masses depend strongly on the functional, and whose real carriers often hop as small polarons."}}, "run_times": {"this_property": ["r²SCAN+rVV10 single point with band energies, 3 runs (10 atoms, 3×3×3 k-mesh): from 8 s (bands at 1 k-point) to 21 s (bands at 30 k-points) on 4 vCPUs (Intel Xeon), summing to 42 s.", "r²SCAN+rVV10 single point with band energies, 3 runs (10 atoms, 3×3×3 k-mesh): from 19 s (bands at 185 k-points) to 38 s (bands at 320 k-points) on 16 vCPUs (Intel Xeon), summing to 77 s.", "BoltzTraP2, band interpolation and Boltzmann transport (10 atoms, 11 bands, 183 irreducible k-points): 5 s on 4 vCPUs (Intel Xeon).", "Together these used 24 vCPU-minutes."]}}